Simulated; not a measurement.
{"formula": "WCrCoIr", "space_group": "Pmmm", "property": "orbital make-up of the electronic states", "method": {"name": "r²SCAN, with Löwdin's projections of the states", "program": "our DFT code", "known_error": "In our tests on 61 crystals, our DFT code and VASP agreed within 0.05 eV on a centre and 1 point on a share nine times in ten, but another choice of orbitals often changes a share by 10 to 60% of itself, and typically moves a centre by 0.1 eV, or by 0.3 for an early metal's d and 0.7 for a metal's p."}, "notes": ["Our DFT code projects the states on free atoms' orbitals, made orthogonal by Löwdin's method, and our own script averages over energy, so counts and shares are approximate.", "A shell's centre is the mean energy of the middle 80% of its filled states, over all its element's atoms, and its marks are the means around their 10% and 90% points. Its count includes its share of the bonds, so a formally empty shell has one too.", "Energies are from the Fermi level, and states are counted down to −12 eV, or −17 for W 5d and Cr 3d. A shell may have gaps between its marks, so its centre is a mean and needn't be a level. Weight in a distant band can pull a mark far out, and the centre too.", "Densities of states are of both spins, and are converged to about 5%, except beside narrow peaks and in dips. Those at the Fermi level are averaged over about 0.1 eV, so beside a steep edge they take in its tail.", "The rest of the states lies in shells that aren't named, such as most elements' outer s, or in no orbital, as between the atoms. Most metals' empty p shells aren't projected on, so their neighbours' counts and shares take in part of that weight.", "These states are calculated without spin–orbit coupling, which would split Ir 5d and W 5d.", "The remaining notes are on the crystal's structure and ground state.", "r²SCAN puts the magnetic metals Cr, Fe and Co too low in energy beside many of their compounds, so one that has been made can seem unstable, most of all where that element is among its competing phases.", "r²SCAN can give a metal moments that are too large, or that the real one lacks, and can choose the wrong order."], "caution": "The crystal's structure or ground state is in some doubt; see the notes after the results.", "values": {"filled_shells": {"W 5d": {"electrons_per_atom": 5.0, "centre_eV": -3.17, "lower_mark_eV": -5.7, "upper_mark_eV": -0.7}, "Cr 3d": {"electrons_per_atom": 5.1, "centre_eV": -2.05, "lower_mark_eV": -4.9, "upper_mark_eV": -0.4}, "Co 3d": {"electrons_per_atom": 7.8, "centre_eV": -1.99, "lower_mark_eV": -4.3, "upper_mark_eV": -0.6}, "Ir 5d": {"electrons_per_atom": 7.9, "centre_eV": -3.73, "lower_mark_eV": -5.6, "upper_mark_eV": -1.1}}, "states_at_the_fermi_level_per_eV_per_atom": 0.76, "mean_states_per_eV_per_atom_in_ranges_from_the_fermi_level": {"−1.5 to 0 eV": 1.32, "−0.3 to 0 eV": 0.96, "0 to 0.3 eV": 0.59, "0 to 1.5 eV": 0.7}, "shares_at_the_fermi_level_percent": {"Cr 3d": 30, "Co 3d": 25, "W 5d": 18, "Ir 5d": 16, "the rest": 11}, "states_at_the_fermi_level_per_eV_per_atom_of_its_element": {"W 5d": 0.55, "Cr 3d": 0.93, "Co 3d": 0.77, "Ir 5d": 0.48}}, "structure": {"cell": {"a": 3.697, "b": 3.78, "c": 3.765}, "sites": [["W", "1a", 0, 0, 0], ["Cr", "1d", 0.5, 0, 0.5], ["Co", "1f", 0.5, 0.5, 0], ["Ir", "1g", 0, 0.5, 0.5]], "relaxed_in": "r²SCAN", "starting_structure": "a calculated one from the Alexandria database"}, "ground_state": {"method": "r²SCAN", "program": "our DFT code", "energy_above_hull_meV_per_atom": 143, "magnetic_order": "ferrimagnetic", "kind_of_order_is_decided_in_this_method": false}, "notes_on_the_results": {"notes": ["Within 1.5 eV of the Fermi level the density of states, per eV and atom and averaged over about 0.1 eV, is highest (1.67) at the lower end of that range. Within 1.5 eV of the Fermi level it is lowest (0.45) at +0.45 eV.", "The remaining notes are on the crystal's structure and ground state.", "The magnetic order is undecided, since the lowest states are too close to rank with confidence."]}, "run_times": {"this_property": ["Our DFT code, r²SCAN single point with density of states (4 atoms, 900 k-points, 5,202-point k-mesh for the density of states, spin-polarised): 34 s on 16 vCPUs (AMD EPYC)."]}}